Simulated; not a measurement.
{"formula": "La2Co2Rh3B4", "space_group": "Fmmm", "property": "plasma frequency and Fermi velocity", "method": {"name": "r²SCAN", "program": "The DFT code and BoltzTraP2 26.3.1", "known_error": "In our tests on 28 metals, its plasma frequencies missed the measured ones by 13% in the median and were mostly too high, most of all in the magnets Fe and FeSn, at 1.7 and 2.6 times the measured."}, "notes": ["BoltzTraP2 interpolated the bands from 936 irreducible k-points. The sums over the Fermi surface are at 300 K, without spin–orbit coupling. The plasma frequency is Drude's, unscreened. All electrons are taken to have one mean free path λ, which isn't calculated. Correlations that make electrons heavier are left out.", "These are the figures of the magnetic order that is given, and can change much with that order.", "The remaining notes are on the crystal's structure and ground state.", "r²SCAN puts the magnetic metals Cr, Fe and Co too low in energy beside many of their compounds, so one that has been made can seem unstable, most of all where that element is among its competing phases."], "caution": "The crystal's structure or ground state is in some doubt; see the notes after the results.", "structure": {"cell": {"a": 5.371, "b": 9.936, "c": 10.948}, "sites": [["La", "8i", 0, 0, 0.3537], ["Co", "8f", 0.25, 0.25, 0.25], ["Rh", "4a", 0, 0, 0], ["Rh", "8e", 0.25, 0.25, 0], ["B", "16m", 0, 0.1658, 0.1374]], "relaxed_in": "r²SCAN", "starting_structure": "a calculated one, made by putting other elements into a structure from the Materials Project or the Crystallography Open Database and relaxing it with the learned potential PET-OMat"}, "values": {"plasma_frequency_eV": 2.67, "rms_fermi_velocity_1e5_m_per_s": 3.14, "resistivity_times_mean_free_path_1e-16_ohm_m2": 23.3, "lowest_plasma_frequency_eV": 1.75, "highest_plasma_frequency_eV": 3.67, "resistivity_times_mean_free_path_along_best_axis_1e-16_ohm_m2": 13.3, "resistivity_times_mean_free_path_along_worst_axis_1e-16_ohm_m2": 45.8}, "ground_state": {"method": "r²SCAN", "program": "dft", "energy_above_hull_meV_per_atom": 11, "magnetic_order": "antiferromagnetic", "kind_of_order_is_decided_in_this_method": false}, "notes_on_the_results": {"notes": ["The plasma frequency is 3.67 eV along b, 2.22 along a and 1.75 along c, with a root mean square of 2.67. On their own k-mesh, these sums have 0.37 states per eV and atom at the Fermi level.", "The resistivity times λ is 13.3 × 10⁻¹⁶ Ω m² along b, 31.7 along a and 45.8 along c, with a harmonic mean of 23.3.", "The remaining notes are on the crystal's structure and ground state.", "The magnetic order is undecided, since the lowest states are too close to rank with confidence. DFT often gives a metal weak moments that the real one lacks, so this one's may not be real."]}, "run_times": {"this_property": ["r²SCAN single point with band energies, 9 runs (22 atoms, 384 k-points, spin-polarised): from 53 s (bands at 60 k-points) to 2.8 min (bands at 320 k-points) on 16 vCPUs (AMD EPYC), summing to 16 min.", "BoltzTraP2, band interpolation and Boltzmann transport, 4 runs (22 atoms, 16 bands): from 4 s (60 irreducible k-points) to 8 s (936 irreducible k-points) on 4 vCPUs (AMD EPYC), summing to 21 s.", "Together these used 4.3 vCPU-hours."]}}